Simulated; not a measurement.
{"formula": "RbNdTa2O7", "space_group": "P4/mmm", "property": "lattice thermal conductivity", "of": {"temperature_K": 300}, "method": {"name": "harmonic phonons by finite displacements in r²SCAN", "program": "Our DFT code for the forces and phonopy 4.13 for the interpolation, with our own scripts for the force constants and sums", "known_error": "In our tests of r²SCAN, 11 of 136 crystals with a measured structure had an imaginary mode, and in 7 crystals whose lowest mode was at 20i to 73i cm⁻¹, VASP's lay within 9 cm⁻¹ of it."}, "notes": ["Our tests of these vibrations against measurement had no crystal with a partly filled 4f shell in the core.", "The values leave out spin–orbit coupling.", "The remaining notes are on the crystal's structure and ground state.", "Nd is calculated as trivalent, with its 4f electrons held in the core, so their moment and levels are left out. Its PAW file is pslibrary's, regenerated with an added f projector that was set by agreement with VASP.", "The gap in r²SCAN is usually too narrow, but the 4f levels that are left out, above all Pr's and Tb's, can really lie inside a wide gap, and make the real one narrower still.", "The ground state's values with spin–orbit coupling are our DFT code's without it, plus the changes that VASP finds in r²SCAN, since our DFT code can't add it with our PAW files that hold 4f electrons in the core."], "caution": "Some of these results are doubtful; see the notes after them.", "values": {"conductivity_W_per_m_K": null}, "structure": {"cell": {"a": 3.864, "c": 11.187}, "sites": [["Rb", "1a", 0, 0, 0], ["Nd", "1b", 0, 0, 0.5], ["Ta", "2h", 0.5, 0.5, 0.2985], ["O", "1d", 0.5, 0.5, 0.5], ["O", "2h", 0.5, 0.5, 0.1388], ["O", "4i", 0, 0.5, 0.3381]], "relaxed_in": "r²SCAN", "starting_structure": "a calculated one from the Open Quantum Materials Database"}, "ground_state": {"method": "r²SCAN", "program": "our DFT code", "energy_above_hull_meV_per_atom": 42, "magnetic_order_without_4f_moments": "none"}, "notes_on_the_results": {"notes": ["No conductivity was calculated, since the Boltzmann equation needs every phonon to be real.", "There are imaginary modes at 8 of the 8 wavevectors that were calculated. The lowest calculated mode is 156i cm⁻¹ at A. It has 85% of its kinetic energy on O and 14% on Nd. O moves furthest. So the crystal would distort at 0 K, unless zero-point motion prevents it. Heat can make such a structure stable, which harmonic phonons can't show."]}, "run_times": {"this_property": ["Our DFT code, r²SCAN single point, 13 runs (11 atoms, 128 k-points): 11 to 26 s each on 4 vCPUs (AMD EPYC), summing to 5.0 min.", "Our DFT code, r²SCAN single point, 35 runs: from 7 s (22 atoms, 64 k-points) to 39 s (44 atoms, 32 k-points) on 16 vCPUs (AMD EPYC), summing to 11 min.", "Our DFT code, r²SCAN DFPT permittivity and Born charges with their ground state (11 atoms, 100 k-points, 400-point k-mesh for the field's response in a reduced basis, 784-point k-mesh for the sum of the electric susceptibility): 64 s on 16 vCPUs (AMD EPYC).", "phonopy, phonon spectrum and thermal properties from given force constants (11 atoms): 2 s on 4 vCPUs (AMD EPYC).", "phonopy, phonon density of states from given force constants (11 atoms): 2 s on 4 vCPUs (AMD EPYC).", "Together these used 3.7 vCPU-hours."]}}